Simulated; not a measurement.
{"formula": "CsScP2Se3S4", "space_group": "C2", "property": "spin–orbit splittings at the band edges", "method": {"name": "r²SCAN with spin–orbit coupling", "program": "dft", "known_error": "In our tests on 11 semiconductors with no atom heavier than tellurium, r²SCAN's split-off energies were typically 5% under the measured ones (in Carrier and Wei, arXiv:cond-mat/0403409), while its gaps are usually too narrow, and its spin splittings have had only one test against measurement (Sakano et al., arXiv:1205.3005)."}, "notes": ["The bands, and so the gap, were made self-consistent with spin–orbit coupling, with no atom moved.", "Coordinates of k are in the reciprocal axes of the conventional cell.", "The remaining notes are on the crystal's structure and ground state.", "The gap in r²SCAN+rVV10 is typically 20 to 30% too narrow, by our tests."], "values": {"r²SCAN_gap_without_the_coupling_eV": 2.0, "r²SCAN_gap_with_the_coupling_eV": 1.99, "valence_top_at": "near k = (0, 0.25, 0)", "conduction_bottom_at": "near k = (0.01, 0, 0.01)", "valence_spin_splitting_meV": 4, "conduction_spin_splitting_meV": 4, "conduction_spin_splitting_coefficient_α_eV_Å": 0.25}, "structure": {"cell": {"a": 9.013, "b": 9.909, "c": 6.85, "beta": 97.52}, "sites": [["Cs", "2a", 0, 0, 0], ["Sc", "2b", 0, 0.6242, 0.5], ["P", "4c", 0.1981, 0.2743, 0.5895], ["Se", "2b", 0, 0.1311, 0.5], ["Se", "4c", 0.1602, 0.6501, 0.1974], ["S", "4c", 0.1313, 0.4383, 0.7292], ["S", "4c", 0.1957, 0.8005, 0.6494]], "relaxed_in": "r²SCAN+rVV10", "starting_structure": "a calculated one from the Open Quantum Materials Database"}, "ground_state": {"method": "r²SCAN+rVV10", "program": "dft", "energy_above_hull_meV_per_atom": 1, "magnetic_order": "none"}, "notes_on_the_results": {"notes": ["Without the coupling, neither edge is a threefold level that lies clear of the other bands, so no split-off energy is given.", "Spins at the valence edge: the band's two branches lie 4.0 meV apart. The edge lies 0.159 Å⁻¹ from Γ, where time reversal makes them meet, and 17 meV higher than the band there. That is more than the splitting, so the edge has been moved by something else, and no linear coefficient describes it. Close to Γ the band's branches part by 2αk, with α of 0.17 eV Å roughly along [3 0 −1], 0.06 along [0 1 0], and next to nothing at right angles to both, which doesn't count as the edge's.", "Spins at the conduction edge: the band's two branches lie 4.3 meV apart. The edge lies 0.009 Å⁻¹ from Γ, where time reversal makes them meet, and 1.1 meV lower than the band there. Near Γ they part by 2αk, with a linear coefficient α of 0.25 eV Å roughly along [3 0 1] and next to nothing across it. The spins keep mostly to one axis, along [1 0 −2]. Their component along it makes up 100% of their squared length, with each direction of k weighted by its splitting squared. Rashba's pattern makes up 45% of the spins' squared length, with the same weights."]}, "run_times": {"this_property": ["r²SCAN single point, 2 runs (11 atoms): 15 s (36 k-points) and 21 s (128 k-points) on 4 vCPUs.", "r²SCAN single point with band energies (11 atoms, 36 k-points, bands at 75 k-points): 10 s on 16 vCPUs (AMD EPYC).", "r²SCAN single point with band energies (11 atoms, 36 k-points, bands at 14 k-points): 15 s on 4 vCPUs (AMD EPYC).", "r²SCAN+SOC single point with band energies (11 atoms, 36 k-points, with a search for the band edges over many further k-points): 32 s on 16 vCPUs (AMD EPYC).", "Together these used 15 vCPU-minutes."]}}